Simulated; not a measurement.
{"material": "La₀.₅Y₀.₅InO₃/LaScO₃ on LaScO₃(001)", "family": "junctions of perovskite oxides", "design": {"substrate": "LaScO3", "face": "001", "first": "La0.5Y0.5InO3", "second": "LaScO3"}, "junction": "La₀.₅Y₀.₅InO₃/LaScO₃ on LaScO₃(001)", "structure": "perovskite", "substrate": "LaScO₃", "face": "(001)", "method": {"program": "dft", "version": "0.2.0 for most permittivities and relaxations of superlattices", "settings": "PAW at 520 eV. Each layer is relaxed in r²SCAN as a strained bulk crystal. Its band edges are those of a dielectric-dependent hybrid, which is PBE0 with its share of exact exchange set once to the inverse of the layer's electronic permittivity in r²SCAN. r²SCAN adds the shifts from a finer k-mesh and from spin–orbit coupling. The potentials at the atoms of an r²SCAN superlattice line up the two layers, whose middles are held while the interfaces relax, and the barriers are the mean of its two interfaces'."}, "check_against_measurements": {"summary": "The barrier for holes was compared with five measured junctions (Schafranek et al., 2011; Treske et al., 2015; Baniecki et al., 2017; Kim et al., 2019; Hoffmann et al., 2026), which are too few for a verdict. Two of the five are photoemission values that their authors think 0.3 and 0.4 eV too small, and two more junctions were left out since laboratories disagree. Its mean error was 0.58 eV in a value, more than the measured values' mean size of 0.34 eV, and 0.43 eV in a change between two junctions, which beats predicting no change (0.73 eV) only through one of the five. Two barriers calculated as 1.1 eV were measured as 0.16 and 0.30 eV, and one calculated as −0.54 eV as 0.15 eV. HSE06, which hadn't been chosen beforehand, did better on the same five, with 0.37 eV in a value and 0.16 eV in a change. The barrier for electrons did worse than predicting no change, with a mean error of 1.2 eV on six junctions, whose values were derived from valence offsets and gaps, or from tunnelling fits that their authors call underestimates (Kim et al., 2017 and 2019; Cho et al., 2021). Alloys and the gaps are unchecked.", "properties": {"barrier for holes": {"bar": "missed, with too few cases, an error in a change of 0.43 eV, against a bar of 0.35 and 0.73 for predicting no change, and an error in a value of 0.58 eV, against a bar of 0.17", "least_change_taken_as_resolved": "0.75 eV"}}, "failed": {"barrier for electrons": "an error in a change of 0.83 eV, against a bar of 0.13 and 0.27 for predicting no change"}}, "warnings": "An alloy is one small ordered cell, the interfaces are undoped, and the atoms don't vibrate. Whether a layer could be grown, or would relax its strain, separate or take another structure, is untested. Each bulk layer keeps a centre of inversion, so a ferroelectric is calculated unpolarised. The superlattice's free planes can polarise. In five junctions with a titanate, barring their moves in the plane changed the r²SCAN line-up by up to 0.05 eV. Relaxed in the DFT code's r²SCAN, eleven alloys' lattice constants lay from 0.1% below to 0.8% above the interpolated ones, so an alloy's strains can be out by that much. Two B cations in equal amounts are in rock-salt order, whose gap may be far from a random alloy's. The layers share an AO plane at one interface and a BO₂ plane at the other, and the barriers are the mean of the two. Those planes leave no charge even where the cations' valences differ, so any electron gas is left out.", "definitions": "The barrier for electrons is the second layer's conduction edge less the first's, and that for holes is the first's valence edge less the second's. Of the four methods, the last is the result, and the only one that the check against measurements speaks of. The substrate only sets the lattice in the plane. Strain is positive under tension, against a lattice that in an alloy is interpolated linearly between calculated ones.", "barriers_from_the_first_layer_into_the_second_eV": {"r²SCAN": {"electrons": 0.813, "holes": 0.211}, "HSE06": {"electrons": 1.285, "holes": 0.245}, "dielectric-dependent hybrid": {"electrons": 1.225, "holes": 0.159}, "that hybrid with spin–orbit coupling": {"electrons": 1.23, "holes": 0.151}}, "calculated_alignment": "straddling (type I)", "layers": [{"material": "La₀.₅Y₀.₅InO₃", "is_an_ordered_model_of_an_alloy": true, "strains_along_the_cell_vectors_in_the_plane_percent": [-0.42, -0.42], "principal_strains_in_the_plane_percent": [-0.42, -0.42], "strain_along_the_growth_percent": 0.94, "mean_bonds_A": {"In–O": 2.167}, "mean_B_O_B_angles_degrees": {"in the plane": 141.3, "across the plane": 137.5}, "electronic_permittivity_r2scan": 4.35, "share_of_exact_exchange": 0.23, "orbitals_of_the_edges_r2scan": {"valence": {"O 2p": 0.939, "In 4d": 0.054}, "conduction": {"O 2s": 0.259, "O 2p": 0.146, "In 5s": 0.332, "La 5s": 0.01, "La 6s": 0.143, "Y 4s": 0.006, "Y 5s": 0.097}}, "gap_eV": {"r²SCAN": 3.413, "HSE06": 4.246, "dielectric-dependent hybrid": 4.787, "that hybrid with spin–orbit coupling": 4.787}, "structure_before_relaxing_A": {"symbols": ["O", "O", "O", "O", "O", "O", "O", "O", "O", "O", "O", "O", "In", "In", "In", "In", "La", "Y", "La", "Y"], "cell": [[5.733, 0.0, 0.0], [0.0, 5.733, 0.0], [0.0, 0.0, 8.162434]], "positions": [[1.289925, 1.576575, -0.204052], [4.156425, 1.289925, 0.204052], [1.576575, 4.443075, -0.204052], [4.443075, 4.156425, 0.204052], [0.286663, 0.0, 2.040608], [2.579837, 2.8665, 2.040608], [1.289925, 1.576575, 4.285268], [4.156425, 1.289925, 3.877165], [1.576575, 4.443075, 4.285268], [4.443075, 4.156425, 3.877165], [-0.286663, 0.0, 6.121825], [3.153163, 2.8665, 6.121825], [0.0, 0.0, 0.0], [2.8665, 2.8665, 0.0], [0.0, 0.0, 4.081217], [2.8665, 2.8665, 4.081217], [2.8665, 0.0, 2.040608], [0.0, 2.8665, 2.040608], [2.8665, 0.0, 6.121825], [0.0, 2.8665, 6.121825]]}, "structure_after_relaxing_A": {"symbols": ["O", "O", "O", "O", "O", "O", "O", "O", "O", "O", "O", "O", "In", "In", "In", "In", "La", "Y", "La", "Y"], "cell": [[5.733, 0.0, 0.0], [0.0, 5.733, 0.0], [0.0, 0.0, 8.218181]], "positions": [[1.098332, 1.771649, 7.632597], [4.003658, 1.148254, 0.526783], [1.729342, 4.584746, 7.691398], [4.634668, 3.961351, 0.585585], [0.640209, 0.385109, 2.054545], [2.053265, 3.116258, 2.054545], [1.098332, 1.771649, 4.694675], [4.003658, 1.148254, 3.582307], [1.729342, 4.584746, 4.635874], [4.634668, 3.961351, 3.523506], [5.092791, -0.385109, 6.163636], [3.679735, 2.616742, 6.163636], [-0.0, -0.0, -0.0], [2.8665, 2.8665, -0.0], [-0.0, -0.0, 4.109091], [2.8665, 2.8665, 4.109091], [2.929733, -0.297681, 2.054545], [-0.12195, 2.556164, 2.054545], [2.803267, 0.297681, 6.163636], [0.12195, 3.176836, 6.163636]]}}, {"material": "LaScO₃", "is_an_ordered_model_of_an_alloy": false, "strains_along_the_cell_vectors_in_the_plane_percent": [0.0, 0.0], "principal_strains_in_the_plane_percent": [0.0, 0.0], "strain_along_the_growth_percent": -0.12, "mean_bonds_A": {"Sc–O": 2.104}, "mean_B_O_B_angles_degrees": {"in the plane": 149.3, "across the plane": 147.5}, "electronic_permittivity_r2scan": 4.64, "share_of_exact_exchange": 0.216, "orbitals_of_the_edges_r2scan": {"valence": {"O 2p": 0.96, "La 5p": 0.011, "La 5d": 0.019, "La 4f": 0.006}, "conduction": {"O 2p": 0.022, "Sc 3d": 0.63, "La 5d": 0.099, "La 4f": 0.249}}, "gap_eV": {"r²SCAN": 4.437, "HSE06": 5.776, "dielectric-dependent hybrid": 6.172, "that hybrid with spin–orbit coupling": 6.168}, "structure_before_relaxing_A": {"symbols": ["O", "O", "O", "O", "O", "O", "O", "O", "O", "O", "O", "O", "Sc", "Sc", "Sc", "Sc", "La", "La", "La", "La"], "cell": [[5.733, 0.0, 0.0], [0.0, 5.733, 0.0], [0.0, 0.0, 8.107]], "positions": [[1.289925, 1.576575, -0.202692], [4.156425, 1.289925, 0.202692], [1.576575, 4.443075, -0.202692], [4.443075, 4.156425, 0.202692], [0.286626, 0.0, 2.02675], [2.579874, 2.8665, 2.02675], [1.289925, 1.576575, 4.256192], [4.156425, 1.289925, 3.850808], [1.576575, 4.443075, 4.256192], [4.443075, 4.156425, 3.850808], [-0.286626, 0.0, 6.08025], [3.153126, 2.8665, 6.08025], [0.0, 0.0, 0.0], [2.8665, 2.8665, 0.0], [0.0, 0.0, 4.0535], [2.8665, 2.8665, 4.0535], [2.8665, 0.0, 2.02675], [0.0, 2.8665, 2.02675], [2.8665, 0.0, 6.08025], [0.0, 2.8665, 6.08025]]}, "structure_after_relaxing_A": {"symbols": ["O", "O", "O", "O", "O", "O", "O", "O", "O", "O", "O", "O", "Sc", "Sc", "Sc", "Sc", "La", "La", "La", "La"], "cell": [[5.733, 0.0, 0.0], [0.0, 5.733, 0.0], [0.0, 0.0, 8.097501]], "positions": [[1.182107, 1.69116, 7.6738], [4.048607, 1.17534, 0.423701], [1.684393, 4.55766, 7.6738], [4.550893, 4.04184, 0.423701], [0.56364, 0.175148, 2.024375], [2.30286, 3.041648, 2.024375], [1.182107, 1.69116, 4.472452], [4.048607, 1.17534, 3.625049], [1.684393, 4.55766, 4.472452], [4.550893, 4.04184, 3.625049], [5.16936, -0.175148, 6.073126], [3.43014, 2.691352, 6.073126], [0.0, 0.0, -0.0], [2.8665, 2.8665, -0.0], [0.0, 0.0, 4.048751], [2.8665, 2.8665, 4.048751], [2.921745, -0.229547, 2.024375], [-0.055245, 2.636953, 2.024375], [2.811255, 0.229547, 6.073126], [0.055245, 3.096047, 6.073126]]}}], "superlattice": {"thicknesses_A": {"La₀.₅Y₀.₅InO₃": 22.6, "LaScO₃": 26.3}, "atoms_held": [1, 3, 6, 8, 11, 14, 17, 20, 23, 26, 29, 31, 34, 36, 39, 42, 45, 48, 51, 53, 56, 59, 63, 66, 70, 73, 76, 79, 82, 85, 89, 92, 95, 98, 102, 105, 108, 111, 115, 118], "structure_before_relaxing_A": {"symbols": ["O", "O", "O", "O", "O", "O", "O", "O", "O", "O", "O", "O", "O", "O", "O", "O", "O", "O", "O", "O", "O", "O", "O", "O", "O", "O", "O", "O", "O", "O", "O", "O", "O", "In", "In", "In", "In", "In", "In", "In", "In", "In", "In", "In", "La", "La", "La", "Y", "Y", "Y", "La", "La", "Y", "Y", "Y", "O", "O", "O", "O", "O", "O", "O", "O", "O", "O", "O", "O", "O", "O", "O", "O", "O", "O", "O", "O", "O", "O", "O", "O", "O", "O", "O", "O", "O", "O", "O", "O", "O", "O", "O", "O", "O", "O", "O", "Sc", "Sc", "Sc", "Sc", "Sc", "Sc", "Sc", "Sc", "Sc", "Sc", "Sc", "Sc", "Sc", "La", "La", "La", "La", "La", "La", "La", "La", "La", "La", "La", "La", "La"], "cell": [[5.733, 0.0, 0.0], [0.0, 5.733, 0.0], [0.0, 0.0, 48.916876]], "positions": [[1.098332, 1.771649, 48.331292], [1.098332, 1.771649, 7.632597], [1.098332, 1.771649, 15.850778], [4.003658, 1.148254, 8.744964], [4.003658, 1.148254, 16.963145], [1.729342, 4.584746, 48.390093], [1.729342, 4.584746, 7.691398], [1.729342, 4.584746, 15.909579], [4.634668, 3.961351, 8.803766], [4.634668, 3.961351, 17.021947], [0.640209, 0.385109, 2.054545], [0.640209, 0.385109, 10.272726], [0.640209, 0.385109, 18.490907], [2.053265, 3.116258, 2.054545], [2.053265, 3.116258, 10.272726], [2.053265, 3.116258, 18.490907], [1.098332, 1.771649, 4.694675], [1.098332, 1.771649, 12.912856], [1.098332, 1.771649, 21.131037], [4.003658, 1.148254, 3.582307], [4.003658, 1.148254, 11.800488], [4.003658, 1.148254, 20.018669], [1.729342, 4.584746, 4.635874], [1.729342, 4.584746, 12.854055], [1.729342, 4.584746, 21.072236], [4.634668, 3.961351, 3.523506], [4.634668, 3.961351, 11.741687], [4.634668, 3.961351, 19.959868], [5.092791, 5.347891, 6.163636], [5.092791, 5.347891, 14.381817], [3.679735, 2.616742, 6.163636], [3.679735, 2.616742, 14.381817], [3.679735, 2.616742, 22.599998], [-0.0, -0.0, -0.0], [-0.0, -0.0, 8.218181], [-0.0, -0.0, 16.436362], [2.8665, 2.8665, 8.218181], [2.8665, 2.8665, 16.436362], [-0.0, -0.0, 4.109091], [-0.0, -0.0, 12.327272], [-0.0, -0.0, 20.545453], [2.8665, 2.8665, 4.109091], [2.8665, 2.8665, 12.327272], [2.8665, 2.8665, 20.545453], [2.929733, 5.435319, 2.054545], [2.929733, 5.435319, 10.272726], [2.929733, 5.435319, 18.490907], [5.61105, 2.556164, 2.054545], [5.61105, 2.556164, 10.272726], [5.61105, 2.556164, 18.490907], [2.803267, 0.297681, 6.163636], [2.803267, 0.297681, 14.381817], [0.12195, 3.176836, 6.163636], [0.12195, 3.176836, 14.381817], [0.12195, 3.176836, 22.599998], [1.182107, 1.69116, 24.200672], [1.182107, 1.69116, 32.298173], [1.182107, 1.69116, 40.395674], [4.048607, 1.17534, 25.048074], [4.048607, 1.17534, 33.145575], [4.048607, 1.17534, 41.243076], [4.048607, 1.17534, 0.423701], [1.684393, 4.55766, 24.200672], [1.684393, 4.55766, 32.298173], [1.684393, 4.55766, 40.395674], [4.550893, 4.04184, 25.048074], [4.550893, 4.04184, 33.145575], [4.550893, 4.04184, 41.243076], [4.550893, 4.04184, 0.423701], [0.56364, 0.175148, 26.648748], [0.56364, 0.175148, 34.746249], [0.56364, 0.175148, 42.84375], [2.30286, 3.041648, 26.648748], [2.30286, 3.041648, 34.746249], [2.30286, 3.041648, 42.84375], [1.182107, 1.69116, 29.096825], [1.182107, 1.69116, 37.194326], [1.182107, 1.69116, 45.291827], [4.048607, 1.17534, 28.249422], [4.048607, 1.17534, 36.346923], [4.048607, 1.17534, 44.444424], [1.684393, 4.55766, 29.096825], [1.684393, 4.55766, 37.194326], [1.684393, 4.55766, 45.291827], [4.550893, 4.04184, 28.249422], [4.550893, 4.04184, 36.346923], [4.550893, 4.04184, 44.444424], [5.16936, 5.557852, 22.599998], [5.16936, 5.557852, 30.697499], [5.16936, 5.557852, 38.795], [5.16936, 5.557852, 46.892501], [3.43014, 2.691352, 30.697499], [3.43014, 2.691352, 38.795], [3.43014, 2.691352, 46.892501], [-0.0, -0.0, 24.624373], [-0.0, -0.0, 32.721874], [-0.0, -0.0, 40.819375], [2.8665, 2.8665, 24.624373], [2.8665, 2.8665, 32.721874], [2.8665, 2.8665, 40.819375], [2.8665, 2.8665, -0.0], [-0.0, -0.0, 28.673124], [-0.0, -0.0, 36.770625], [-0.0, -0.0, 44.868126], [2.8665, 2.8665, 28.673124], [2.8665, 2.8665, 36.770625], [2.8665, 2.8665, 44.868126], [2.921745, 5.503453, 26.648748], [2.921745, 5.503453, 34.746249], [2.921745, 5.503453, 42.84375], [5.677755, 2.636953, 26.648748], [5.677755, 2.636953, 34.746249], [5.677755, 2.636953, 42.84375], [2.811255, 0.229547, 22.599998], [2.811255, 0.229547, 30.697499], [2.811255, 0.229547, 38.795], [2.811255, 0.229547, 46.892501], [0.055245, 3.096047, 30.697499], [0.055245, 3.096047, 38.795], [0.055245, 3.096047, 46.892501]]}, "structure_after_relaxing_A": {"symbols": ["O", "O", "O", "O", "O", "O", "O", "O", "O", "O", "O", "O", "O", "O", "O", "O", "O", "O", "O", "O", "O", "O", "O", "O", "O", "O", "O", "O", "O", "O", "O", "O", "O", "In", "In", "In", "In", "In", "In", "In", "In", "In", "In", "In", "La", "La", "La", "Y", "Y", "Y", "La", "La", "Y", "Y", "Y", "O", "O", "O", "O", "O", "O", "O", "O", "O", "O", "O", "O", "O", "O", "O", "O", "O", "O", "O", "O", "O", "O", "O", "O", "O", "O", "O", "O", "O", "O", "O", "O", "O", "O", "O", "O", "O", "O", "O", "Sc", "Sc", "Sc", "Sc", "Sc", "Sc", "Sc", "Sc", "Sc", "Sc", "Sc", "Sc", "Sc", "La", "La", "La", "La", "La", "La", "La", "La", "La", "La", "La", "La", "La"], "cell": [[5.733, 0.0, 0.0], [0.0, 5.733, 0.0], [0.0, 0.0, 48.916876]], "positions": [[1.212173, 1.708658, 48.450118], [1.098332, 1.771649, 7.632597], [1.097804, 1.770596, 15.851421], [4.003658, 1.148254, 8.744964], [4.004056, 1.153518, 16.975135], [1.785336, 4.576427, 48.486457], [1.729342, 4.584746, 7.691398], [1.724956, 4.584007, 15.911383], [4.634668, 3.961351, 8.803766], [4.626446, 3.96671, 17.030243], [0.637298, 0.373725, 2.089964], [0.640209, 0.385109, 10.272726], [0.639346, 0.390294, 18.503153], [2.080617, 3.104423, 2.029922], [2.053265, 3.116258, 10.272726], [2.042235, 3.118098, 18.503623], [1.09148, 1.777906, 4.693159], [1.098332, 1.771649, 12.912856], [1.097916, 1.766659, 21.180721], [3.993035, 1.147798, 3.584988], [4.003658, 1.148254, 11.800488], [4.001153, 1.151769, 20.031174], [1.717447, 4.579366, 4.644148], [1.729342, 4.584746, 12.854055], [1.71949, 4.579757, 21.101283], [4.620165, 3.972624, 3.484583], [4.634668, 3.961351, 11.741687], [4.622971, 3.964551, 19.970969], [5.085428, 5.345179, 6.166198], [5.092791, 5.347891, 14.381817], [3.679828, 2.620126, 6.158595], [3.679735, 2.616742, 14.381817], [3.638006, 2.649628, 22.623214], [0.021779, -0.02172, 0.049217], [0.0, 0.0, 8.218181], [-0.001375, 0.002029, 16.442807], [2.8665, 2.8665, 8.218181], [2.860646, 2.86697, 16.443293], [-0.011008, 0.000318, 4.120926], [0.0, 0.0, 12.327272], [-0.000235, 0.001919, 20.557662], [2.862751, 2.874822, 4.099188], [2.8665, 2.8665, 12.327272], [2.853244, 2.86028, 20.562916], [2.931044, 5.457063, 2.029821], [2.929733, 5.435319, 10.272726], [2.930243, 5.434759, 18.505438], [5.61622, 2.554467, 2.043911], [5.61105, 2.556164, 10.272726], [5.596196, 2.560092, 18.500695], [2.79763, 0.302847, 6.157469], [2.803267, 0.297681, 14.381817], [0.125949, 3.176456, 6.169027], [0.12195, 3.176836, 14.381817], [0.111004, 3.179636, 22.639177], [1.115731, 1.755513, 24.139716], [1.182107, 1.69116, 32.298173], [1.181662, 1.691536, 40.396425], [3.999556, 1.146788, 25.038988], [4.048607, 1.17534, 33.145575], [4.046778, 1.174926, 41.240753], [4.048869, 1.208895, 0.525862], [1.649736, 4.537679, 24.166597], [1.684393, 4.55766, 32.298173], [1.68495, 4.559116, 40.398095], [4.536862, 4.051167, 25.077391], [4.550893, 4.04184, 33.145575], [4.551499, 4.041492, 41.24168], [4.61839, 3.935998, 0.525609], [0.562339, 0.187212, 26.624972], [0.56364, 0.175148, 34.746249], [0.557691, 0.176834, 42.843773], [2.309962, 3.033567, 26.633232], [2.30286, 3.041648, 34.746249], [2.302732, 3.041835, 42.844344], [1.189808, 1.688163, 29.092321], [1.182107, 1.69116, 37.194326], [1.174111, 1.695856, 45.285529], [4.053635, 1.171469, 28.251772], [4.048607, 1.17534, 36.346923], [4.04151, 1.176842, 44.448952], [1.693634, 4.558854, 29.080855], [1.684393, 4.55766, 37.194326], [1.681076, 4.561716, 45.277478], [4.561214, 4.037289, 28.249438], [4.550893, 4.04184, 36.346923], [4.543495, 4.045378, 44.438128], [5.117117, 5.386886, 22.614495], [5.175639, 5.556601, 30.69204], [5.16936, 5.557852, 38.795], [5.152189, 5.535259, 46.884645], [3.431291, 2.69022, 30.694701], [3.43014, 2.691352, 38.795], [3.437925, 2.688617, 46.909485], [-0.023338, 0.011013, 24.600988], [0.0, 0.0, 32.721874], [-0.001988, 0.000782, 40.818474], [2.883482, 2.878795, 24.598733], [2.8665, 2.8665, 32.721874], [2.866733, 2.866834, 40.819811], [2.850026, 2.853866, 0.042809], [0.004764, 0.001279, 28.66442], [0.0, 0.0, 36.770625], [-0.005615, -0.001479, 44.86378], [2.8735, 2.860297, 28.666021], [2.8665, 2.8665, 36.770625], [2.86555, 2.873741, 44.872431], [2.922899, 5.493118, 26.66332], [2.921745, 5.503453, 34.746249], [2.917187, 5.504724, 42.840206], [5.688662, 2.643466, 26.629158], [5.677755, 2.636953, 34.746249], [5.679079, 2.638542, 42.845363], [2.804247, 0.271612, 22.640534], [2.814461, 0.227473, 30.695737], [2.811255, 0.229547, 38.795], [2.803133, 0.247343, 46.861161], [0.056706, 3.094691, 30.690528], [0.055245, 3.096047, 38.795], [0.050049, 3.092123, 46.903751]]}}, "run_times": ["r²SCAN relaxation of a strained layer in the DFT code, 4 runs (20 atoms): 45 to 75 s each on 16 vCPUs (Intel Xeon).", "r²SCAN bands and permittivity of a strained layer in the DFT code, 2 runs (20 atoms): 61 to 117 s each on 16 vCPUs (AMD EPYC, Intel Xeon).", "r²SCAN, HSE06, dielectric-dependent hybrid and spin–orbit levels of a strained layer in the DFT code, 2 runs (20 atoms): 133 to 172 s each on 16 vCPUs (AMD EPYC).", "r²SCAN relaxation of the superlattice (120 atoms): 174 s on 16 vCPUs (AMD EPYC)."]}